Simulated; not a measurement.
{"film": "Rh", "face": "Rh(111)", "precursor": "Rh(CH2CHCH2)(CO)2", "co_reactants": ["(CH3)2NNH2"], "about": "A calculated cycle of thermal atomic layer deposition (ALD), in growth on one face of the film itself, so it says nothing of nucleation on another material. Its values are calculated, and use a measurement only where they say so. The precursor and the process may never have been tried, and volatility wasn't calculated. * marks an adsorbed species, (g) a gas and (s) a solid. Formulas show which atoms are joined, and no multiple bonds.", "caveat": "In rev-vdW-DF2's tests of this slab with Cl, CO and an adatom, a finer k-mesh than the energies' moved an energy of adsorption by up to 0.01 eV (0.6%), a wider cell (where the site was the same) by 0.04 eV (2.1%), and more held layers by 0.06 eV (3.0%), where the percentages are of those energies' mean size. The clean slab has no moment in rev-vdW-DF2, but r²SCAN+rVV10 has a magnetic state that is 3 meV an atom lower, which isn't used.", "series": ["Thermal ALD on Rh(111) with (CH3)2NNH2, in which the metal's precursor changes", "Thermal ALD on Rh(111) from Rh(CH2CHCH2)(CO)2, in which the co-reactant changes", "Thermal ALD from Rh(CH2CHCH2)(CO)2 and (CH3)2NNH2, in which the film or its face changes"], "conditions": "Rh(CH2CHCH2)(CO)2 at 10 Pa for 2 s, then (CH3)2NNH2 at 100 Pa for 10 s, each followed by 5 s in vacuum.", "method": {"slab": "The slab was cut from the crystal at rev-vdW-DF2's lattice (a = 3.811 Å), and is 6.6 Å thick, with its lowest 50% of atoms held.", "dft": "Plane-wave PAW DFT in our DFT code. Each adsorbed fragment and each step was calculated alone on a slab about 11 to 14 Å wide. Learned potentials proposed poses and paths, and rev-vdW-DF2 gave the structures and the adsorbates' harmonic vibrations. r²SCAN+rVV10, optB88-vdW and RPBE are single points on those. optB88-vdW is close kin to rev-vdW-DF2, so their agreement shows little. RPBE has no dispersion, and can leave a molecule unbound on those structures, which acts as a false barrier to its landing, so its kinetics means little for bulky precursors.", "network": "The steps were listed by rule: the loss of each ligand, the scissions of small fragments, chosen transfers of H and of ligands, and the ways to volatile products. A step outside that list may be faster. A metal complex or silane that any of our cycles doses is taken only in the pose in which it lands, even where a step makes it on the face. Some have a form that is lower by 0.2 to about 2 eV, so such a step can be far too slow. A larger ligand breaks down only by the one or two routes that a rough search with the learned potential PET-MAD found easiest, and takes H in one order. That choice matters: for one Ru precursor, adding other cycles' carbon fragments cut the growth 7 to 600 times, and the precursor's own deposition thousands of times.", "rates": "Harmonic transition-state theory, on the adsorbates' own modes less a saddle's lowest, with those under 50 cm⁻¹ raised to that, and ideal gases with their full entropy. There's no tunnelling, and equivalent paths count once. Diffusion and a molecule's landing in its adsorbed state are assumed to have no barrier. An atom joins or leaves a solid, with no barrier, as a bare adatom. On a flat face a lone one usually lies well above the solid, so the last ligand may leave more easily at a real step or island. A metal atom can also do so with one of the face's O, as at a kink, and in a further run with one halogen. Either can give etching, which may or may not be real. Where DFT's layers of a compound film's own elements, or of Al or Zn, gather into islands, atoms also pass straight between those and the solids, which can speed etching as well as growth, though a step's values are a lone adatom's. Other atoms first have to leave theirs.", "simulation": "Our own mean-field rate equations, with 15 sites a nm² and nothing fitted to measurements, ran from the clean face for up to 100 cycles. Residues can go on building up for thousands, so even a growth that isn't marked as still changing may later fall, or stop. By-products never return, one with a metal, Si or B but no C or H leaves no faster than its vapour pressure in that functional allows (where it isn't also a reactant, and the calculated solids and 100 Pa of O2 can make it up; RPBE's is often many powers of ten above the others', and can give false etching), and the face keeps its structure. In a cycle, residues stay on top and block the face, and a solid that their chemical potentials favour is only noted. The precursor was also run by itself, on the steps that all its cycles on this face share, and once more with its metal's carbides, nitrides, oxides and phosphides free to grow and one atomic layer of the film within reach. Any carbon of its own can also become graphite, with no barrier, in a third such run, and in no other. In those three its own O, and its N except on a nitride, are crowded as its other fragments are. No other solid has a surface of its own, so the model can miss the growth of an oxide that ends a real window. The cycles ended sooner only where they repeated exactly, or were very slow to integrate. Any others are marked as still changing if their deposit varied by over 5% plus 0.005 atoms a nm² in the last 30, unless they swing. A swing's mean can depend on the time steps. Bare foreign adatoms that are under 1e-20 a site name no solid, unless the face also holds islands of them, or bare carbon chains.", "crowding": "A fragment's binding weakens as in DFT's layers of it, or of one with the same two or more atoms other than H, and steeply beyond the densest, which a small cell can make too sharp for a large ligand. Any other, and NH3, is raised by the layer's spreading pressure times its van der Waals footprint, and if it's volatile by at most its binding. Any attraction in DFT's layers is left out, unless single atoms gather into islands. A gas with a calculated vapour pressure counts as volatile above 1e-4 Pa, a sharp switch that can itself start or stop the growth. Only this cycle's own layers lend their curves, so another cycle on this face may crowd the same fragment differently. A molecule that may lie on top of the layer takes almost no room, so one that evaporates slowly can pile up past a layer. A metal complex's saddle is raised as its reactants are, and any other by the mean of its two sides. There are no hydrogen bonds between unlike species, so NH3 and H2O are hindered too much. In 5678 of our rev-vdW-DF2 calculations of a fragment or a saddle in a layer of another, made after this rule was chosen, the mean rise was 0.52 eV, and 0.80 eV by this rule, whose mean error was 0.50 eV (77% of the rises' mean size). 40% of those layers were of O, CO, Cl or F, and 75% on pure metals. A full layer can jam, since a step's products need their whole size in it, which can give a false lack of growth. Growth can be very sensitive to those sizes: making one residue 7% smaller cut one cycle's a hundredfold, and giving fragments that differ only in H their own sizes, in place of one, moved some onsets by over 200 K, in several functionals alike. The model also assumes that H crowds only H, that bare metal atoms crowd only each other, that a co-reactant's own O, N, halogen, Si, B, Al or Zn species crowd only each other (but for O beside a halide or oxide precursor), and that all the rest crowd each other. In DFT's layers those groups do crowd each other. The assumption stands in for a real layer's defects and for reactions on top of it, so the groups' amounts can add up to more than a real face holds. One further run has a single group. Where a layer was calculated in two cells, and its lone fragment binds more strongly in the wider one than in the narrower, that gain is left out, as is any smaller repulsion."}, "checks_against_measurements": ["This model missed our pass mark against published processes (70% of each outcome right, and temperatures within 50 K, better than guessing their median and 75% in order). So did an earlier version, whose cases guided its changes. It ran at its own doses, on flat faces, and is fitted to no case, but wasn't built blind to any. Growth counted, self-limited or not, at any temperature that the paper tried, unless one foreign solid stayed favoured. The figures are rev-vdW-DF2's. Its new cases are too few for a pass. Of 6 processes that grew the metal, it grew it in 3, but all of those are just old cases with one more dose. In 6 that grew an oxide or a nitride, it grew no metal, but nothing else either. For 7 precursors, its temperatures of decomposition were a mean 219 K from the published ones (42% of the absolute temperature; +162 K with its sign), or 120 K (23%; +40 K) if their carbon can become graphite, against 85 K for guessing their median. Many of the published ones are only upper bounds, and one is disputed. On the old cases, which are no test of the changes, it grew the metal in 19 of the 24 that did (RPBE in 4, and rev-vdW-DF2 in 2 if every adsorbate crowds every other), and wrongly in 3 of the 11 that didn't. It was off by 78 K (16%; +58 K) in 18 lowest reported temperatures of growth, against 47 K for guessing, and by 267 K (50%; +255 K) in 8 of decomposition, or 126 K (24%; +37 K) with graphite, against 86 K. Temperatures outside 50 to 650 °C count as those ends, and without graphite 9 of the 15 precursors didn't decompose below 650 °C. Most of the processes that grew the metal burn the ligands of Ru, Rh or Ir, and none confirms the model's growth from a chloride, or of a silicide or an aluminide.", "Against the tabulated enthalpies of 26 whole reactions of 12 precursors (halides, carbonyls and RuO₄), for each molecule of precursor, the mean absolute error was 1.57 eV (47% of the mean size) in rev-vdW-DF2, 1.59 (47%) in r²SCAN+rVV10, 1.94 (57%) in optB88-vdW and 1.76 (52%) in RPBE. Every one was too far uphill in every method, so the methods' spread doesn't show this error. VASP repeated three of them in all but RPBE, and was a further 0.05 to 0.36 eV uphill (2% to 13% of the error). In rev-vdW-DF2, 93 differences between them of over 0.3 eV (5.1 on average) were 15% off, and 95% had the right sign. So rev-vdW-DF2 missed our pass mark (0.5 eV and 15%). For 3 that burn two precursors' ligands, the mean absolute error was 5.53 eV (8.9% of the mean size) in rev-vdW-DF2, 4.46 (7.1%) in r²SCAN+rVV10, 5.67 (9.1%) in optB88-vdW and 4.88 (7.8%) in RPBE. So rev-vdW-DF2 missed our pass mark (the same).", "Against 15 barriers of small molecules on Ru, Rh, Ir and NiAl, derived from measurements (three are those of functionals that match molecular beams, one of them RPBE), the mean absolute error was 0.41 eV (46% of the mean size) in rev-vdW-DF2, 0.50 (55%) in r²SCAN+rVV10, 0.35 (39%) in optB88-vdW and 0.16 (18%) in RPBE. On average rev-vdW-DF2 put the 7 from the gas 0.56 eV (77%) too low, the 5 splittings on the surface 0.29 eV (31%) too low and the 3 recombinations 0.28 eV (22%) too high. In rev-vdW-DF2, 29 differences between them of over 0.2 eV (0.87 on average) were 58% off, and 86% had the right sign. So rev-vdW-DF2 missed our pass mark (0.2 eV and 25%, with differences under 50% off and 85% right in sign). RPBE met it. Trends between faces are barely tested. No measured case had a halogen, a precursor or a large ligand, or was on Mo or a silicide.", "Against 9 binding energies of H, O and small molecules on Ru, Rh and Ir, derived from measurements, the mean absolute error was 0.33 eV (29% of the mean size) in rev-vdW-DF2, 0.49 (43%) in r²SCAN+rVV10, 0.33 (29%) in optB88-vdW and 0.29 (25%) in RPBE. In rev-vdW-DF2, all of them were too strong. RPBE's error is mostly that of NH₃ and two alkanes, which it binds too weakly or not at all. In rev-vdW-DF2, 7 differences between them of over 0.2 eV (0.61 on average) were 25% off, and 100% had the right sign. So rev-vdW-DF2 missed our pass mark (0.2 eV and 25%, with differences under 50% off and 85% right in sign). Trends between faces are barely tested. No measured case had a halogen, a precursor or a large ligand, or was on Mo or a compound."], "this_network": {"fragments": 80, "steps": {"with a saddle": 136}, "layers": 17}, "how_steps_are_given": "Each functional's list is the reaction energy and the barrier (electronic, in eV), and log10 of the rate constant per second at 200, 300 and 400 °C. All are for the bare face, and count from reactants that lie apart, so crowding changes them. A rate is the constant times each reactant's coverage, and a landing's is for one site at its dose's pressure. The bonds and the prefactor are rev-vdW-DF2's, and the prefactor goes with the electronic barrier at 300 °C. The lists of fastest steps rank only scissions, chosen transfers and desorption, and not additions or most other reverse steps, which may be faster.", "cycle": {"simulation": "rev-vdW-DF2's at 225 °C", "outcome": "self-limited growth, with solid C favoured", "its last cycle's balance for each Rh atom, to two figures, without traces but with side reactions, which an endless supply of gas can make huge": "Rh(CH2CHCH2)(CO)2(g) + 78 (CH3)2NNH2(g) → Rh(s) + 2.8 CH3NCH2(g) + 0.72 C2H2(g) + 150 HCN(g) + 2 CO(g) + 230 H2(g) + 1.2 NH3(g)", "doubt": "For its gases to leave at 225 °C, the model's crowding has to weaken their binding: C2H2's by at least 1.0 eV. On a real face they may stay, or react in another way.", "route": "One closed route along that cycle's net flows, for one unit of Rh. Others run beside it, so its net reaction needn't be the balance.", "net": {"reaction": "Rh(CH2CHCH2)(CO)2(g) + 3 (CH3)2NNH2(g) → Rh(s) + 3 CH3NCH2(g) + 3 HCN(g) + 2 CO(g) + 11/2 H2(g)", "electronic energy, and free energy at 200, 300 and 400 °C with each gas at 1 bar, in eV": {"rev-vdW-DF2": [6.61, -1.38, -2.71, -4.05], "r²SCAN+rVV10": [7.5, -0.49, -1.81, -3.15], "optB88-vdW": [6.13, -1.86, -3.19, -4.53], "RPBE": [5.54, -2.45, -3.78, -5.12]}, "agreement": "The functionals agree on the sign at 300 °C, where they differ by up to 1.97 eV, or 69% of its mean size.", "by_other_methods": {"about": "Enthalpy at 298 K, partly from measurement. The gases and the solid's free atoms are in each method, in Gaussians, with rev-vdW-DF2's vibrations. The atoms condense by their elements' measured enthalpies of sublimation (CRC Handbook, 2000), and a compound forms from its elements in rev-vdW-DF2. It has no spin–orbit coupling, whose lowering of a heavy atom would put deposition further downhill. No rate or simulation uses it. Against the tabulated enthalpies of 12 reductions of gaseous halides and oxides by H₂, the mean absolute error was 0.46 eV (20% of the mean size) in ωB97M-V, 0.55 (23%) in ωB97M(2) and 0.35 (15%) in CCSD(T). So ωB97M-V missed our pass mark (0.5 eV and 15%). On the 26 reactions by which the slabs' methods were checked, the mean absolute error was 0.72 eV (21% of the mean size) in ωB97M-V, 0.85 (25%) in ωB97M(2) and 0.32 (9.4%) in CCSD(T). On the 3 that burn ligands, the mean absolute error was 1.68 eV (2.7% of the mean size) in ωB97M-V, 1.68 (2.7%) in ωB97M(2) and 0.32 (2.1%) in CCSD(T) (on the 1 that gave a value). No scored case had Rh or Ir.", "enthalpy_at_25_°C_eV": {"CCSD(T)": 3.75, "ωB97M-V": 4.01, "ωB97M(2)": 4.34}}}, "doses": [{"dose": "Rh(CH2CHCH2)(CO)2", "sum": "Rh(CH2CHCH2)(CO)2(g) → Rh(s) + CCHC* + 2 CO(g) + 2 H2(g)", "steps": [{"step": "Rh(CH2CHCH2)(CO)2(g) → Rh(CH2CHCH2)(CO)2*", "rev-vdW-DF2": [-3.27, 0.0, 3.8, 3.7, 3.7], "r²SCAN+rVV10": [-3.78, 0.0, 3.8, 3.7, 3.7], "optB88-vdW": [-3.25, 0.0, 3.8, 3.7, 3.7], "RPBE": [-1.63, 0.0, 3.8, 3.7, 3.7]}, {"step": "Rh(CH2CHCH2)(CO)2* → Rh(CH2CHCH2)(CO)* + CO*", "rev-vdW-DF2": [-0.11, 0.25, 10.7, 11.1, 11.5], "r²SCAN+rVV10": [-0.1, 0.24, 10.8, 11.3, 11.6], "optB88-vdW": [-0.07, 0.26, 10.6, 11.1, 11.4], "RPBE": [-0.14, 0.22, 11.1, 11.5, 11.7], "bonds_at_the_saddle": "Rh–C 2.76 Å", "log10_prefactor": 13.4}, {"step": "Rh(CH2CHCH2)(CO)* → Rh(CH2CHCH2)* + CO*", "rev-vdW-DF2": [0.08, 0.19, 10.6, 11.0, 11.2], "r²SCAN+rVV10": [0.12, 0.2, 10.5, 10.9, 11.1], "optB88-vdW": [0.13, 0.2, 10.5, 10.9, 11.1], "RPBE": [0.06, 0.21, 10.4, 10.8, 11.1], "bonds_at_the_saddle": "Rh–O 3.15 Å", "log10_prefactor": 12.6}, {"step": "Rh(CH2CHCH2)* → Rh* + CH2CHCH2*", "rev-vdW-DF2": [0.16, 0.38, 8.5, 9.1, 9.5], "r²SCAN+rVV10": [0.1, 0.34, 9.0, 9.5, 9.8], "optB88-vdW": [0.17, 0.41, 8.1, 8.8, 9.2], "RPBE": [0.56, 0.82, 3.8, 5.2, 6.2], "bonds_at_the_saddle": "Rh–C 2.18 Å", "log10_prefactor": 12.4}, {"step": "CH2CHCH2* → CH2CHCH* + H*", "rev-vdW-DF2": [0.06, 0.53, 8.2, 9.0, 9.5], "r²SCAN+rVV10": [0.0, 0.5, 8.6, 9.3, 9.8], "optB88-vdW": [0.17, 0.66, 6.9, 7.9, 8.6], "RPBE": [0.19, 0.68, 6.7, 7.7, 8.4], "bonds_at_the_saddle": "C–H 1.60 Å", "log10_prefactor": 13.7}, {"step": "CH2CHCH* → CH2CHC* + H*", "rev-vdW-DF2": [-0.22, 0.32, 10.7, 11.1, 11.4], "r²SCAN+rVV10": [-0.28, 0.3, 10.9, 11.3, 11.5], "optB88-vdW": [-0.15, 0.4, 9.9, 10.4, 10.8], "RPBE": [-0.17, 0.38, 10.1, 10.6, 11.0], "bonds_at_the_saddle": "C–H 1.57 Å", "log10_prefactor": 13.9}, {"step": "CH2CHC* → CHCHC* + H*", "rev-vdW-DF2": [0.02, 0.55, 8.4, 9.2, 9.8], "r²SCAN+rVV10": [-0.09, 0.49, 9.1, 9.8, 10.3], "optB88-vdW": [0.13, 0.66, 7.2, 8.2, 9.0], "RPBE": [0.15, 0.68, 7.0, 8.1, 8.9], "bonds_at_the_saddle": "C–H 1.58 Å", "log10_prefactor": 14.1}, {"step": "CHCHC* → CCHC* + H*", "rev-vdW-DF2": [0.23, 0.75, 6.4, 7.6, 8.4], "r²SCAN+rVV10": [0.19, 0.75, 6.4, 7.6, 8.4], "optB88-vdW": [0.32, 0.84, 5.5, 6.8, 7.8], "RPBE": [0.29, 0.81, 5.8, 7.1, 8.0], "bonds_at_the_saddle": "C–H 1.63 Å", "log10_prefactor": 14.2}, {"step": "CO* → CO(g)", "times": "2", "rev-vdW-DF2": [2.1, 2.1, -5.7, -1.9, 0.7], "r²SCAN+rVV10": [2.3, 2.3, -7.8, -3.7, -0.8], "optB88-vdW": [2.0, 2.0, -4.6, -1.0, 1.5], "RPBE": [1.58, 1.58, -0.2, 2.7, 4.6], "log10_prefactor": 16.6}, {"step": "2 H* → H2*, with no saddle by assumption", "times": "2", "note": "Many starts of H2* fell apart as they relaxed on the learned potential PET-MAD, so the simulation lets it split and rejoin with no saddle, beside any path that has one. DFT didn't test that.", "reaction_energy_eV": {"rev-vdW-DF2": 0.57, "r²SCAN+rVV10": 0.62, "optB88-vdW": 0.53, "RPBE": 0.53}}, {"step": "H2* → H2(g)", "times": "2", "rev-vdW-DF2": [0.47, 0.47, 9.4, 10.2, 10.7], "r²SCAN+rVV10": [0.65, 0.65, 7.4, 8.6, 9.3], "optB88-vdW": [0.39, 0.39, 10.3, 10.9, 11.3], "RPBE": [0.22, 0.22, 12.0, 12.3, 12.6], "log10_prefactor": 14.3}, {"step": "Rh* → Rh(s)", "reaction_energy_eV": {"rev-vdW-DF2": -1.55, "r²SCAN+rVV10": -1.62, "optB88-vdW": -1.47, "RPBE": -1.36}}]}, {"dose": "(CH3)2NNH2", "sum": "3 (CH3)2NNH2(g) + CCHC* → 3 CH3NCH2(g) + 3 HCN(g) + 7/2 H2(g)", "steps": [{"step": "(CH3)2NNH2(g) → (CH3)2NNH2*", "times": "3", "rev-vdW-DF2": [-1.7, 0.0, 5.0, 5.0, 4.9], "r²SCAN+rVV10": [-1.99, 0.0, 5.0, 5.0, 4.9], "optB88-vdW": [-1.72, 0.0, 5.0, 5.0, 4.9], "RPBE": [-0.36, 0.0, 3.1, 2.7, 2.4]}, {"step": "(CH3)2NNH2* → N(CH3)2* + NH2*", "times": "3", "rev-vdW-DF2": [-1.04, 0.38, 10.2, 10.8, 11.2], "r²SCAN+rVV10": [-1.17, 0.48, 9.1, 9.9, 10.4], "optB88-vdW": [-1.04, 0.33, 10.8, 11.3, 11.6], "RPBE": [-0.96, 0.33, 10.8, 11.3, 11.6], "bonds_at_the_saddle": "N–N 2.12 Å", "log10_prefactor": 14.1}, {"step": "N(CH3)2* → CH3NCH2* + H*", "times": "3", "rev-vdW-DF2": [-0.31, 0.45, 9.2, 9.8, 10.3], "r²SCAN+rVV10": [-0.35, 0.46, 9.1, 9.8, 10.3], "optB88-vdW": [-0.24, 0.54, 8.2, 9.1, 9.7], "RPBE": [-0.22, 0.53, 8.4, 9.2, 9.8], "bonds_at_the_saddle": "C–H 1.47 Å", "log10_prefactor": 13.8}, {"step": "CH3NCH2* → CH3NCH2(g)", "times": "3", "rev-vdW-DF2": [1.77, 1.77, -0.2, 2.9, 5.1], "r²SCAN+rVV10": [2.03, 2.03, -3.0, 0.6, 3.2], "optB88-vdW": [1.73, 1.73, 0.3, 3.3, 5.5], "RPBE": [0.65, 0.65, 11.7, 12.7, 13.1], "log10_prefactor": 18.5}, {"step": "NH2* → NH* + H*", "times": "3", "rev-vdW-DF2": [-0.28, 0.91, 5.2, 6.6, 7.6], "r²SCAN+rVV10": [-0.34, 0.91, 5.1, 6.5, 7.6], "optB88-vdW": [-0.22, 0.98, 4.4, 6.0, 7.1], "RPBE": [-0.19, 1.01, 4.0, 5.7, 6.8], "bonds_at_the_saddle": "N–H 1.41 Å", "log10_prefactor": 14.6}, {"step": "NH* → H* + N*", "times": "3", "rev-vdW-DF2": [0.08, 1.17, 2.4, 4.3, 5.7], "r²SCAN+rVV10": [-0.01, 1.18, 2.2, 4.2, 5.6], "optB88-vdW": [0.15, 1.23, 1.8, 3.8, 5.3], "RPBE": [0.13, 1.2, 2.0, 4.0, 5.4], "bonds_at_the_saddle": "N–H 1.46 Å", "log10_prefactor": 14.6}, {"step": "CCHC* + H* → CHCHC*", "rev-vdW-DF2": [-0.23, 0.52, 7.6, 8.6, 9.3], "r²SCAN+rVV10": [-0.19, 0.57, 7.2, 8.2, 9.0], "optB88-vdW": [-0.32, 0.52, 7.6, 8.6, 9.3], "RPBE": [-0.29, 0.52, 7.6, 8.6, 9.3], "bonds_at_the_saddle": "C–H 1.63 Å", "log10_prefactor": 13.2}, {"step": "CHCHC* → CHC* + CH*", "rev-vdW-DF2": [-0.07, 1.14, 2.0, 4.1, 5.5], "r²SCAN+rVV10": [-0.16, 1.19, 1.5, 3.6, 5.1], "optB88-vdW": [0.0, 1.17, 1.7, 3.8, 5.2], "RPBE": [-0.01, 1.18, 1.6, 3.7, 5.2], "bonds_at_the_saddle": "C–C 2.00 Å", "log10_prefactor": 14.1}, {"step": "CHC* + H* → C2H2*", "rev-vdW-DF2": [-0.27, 0.7, 6.0, 7.3, 8.3], "r²SCAN+rVV10": [-0.17, 0.75, 5.4, 6.8, 7.8], "optB88-vdW": [-0.4, 0.7, 6.0, 7.3, 8.3], "RPBE": [-0.39, 0.7, 6.0, 7.3, 8.2], "bonds_at_the_saddle": "C–H 1.61 Å", "log10_prefactor": 13.5}, {"step": "C2H2* → 2 CH*", "rev-vdW-DF2": [-0.46, 0.68, 6.0, 7.1, 8.0], "r²SCAN+rVV10": [-0.57, 0.65, 6.3, 7.4, 8.2], "optB88-vdW": [-0.4, 0.73, 5.4, 6.7, 7.6], "RPBE": [-0.4, 0.72, 5.5, 6.8, 7.7], "bonds_at_the_saddle": "C–C 2.31 Å", "log10_prefactor": 13.1}, {"step": "CH* + N* → HCN*", "times": "3", "rev-vdW-DF2": [0.73, 1.59, -3.6, -0.6, 1.5], "r²SCAN+rVV10": [0.85, 1.72, -5.0, -1.8, 0.5], "optB88-vdW": [0.66, 1.6, -3.7, -0.7, 1.4], "RPBE": [0.63, 1.56, -3.2, -0.3, 1.7], "bonds_at_the_saddle": "C–N 1.80 Å", "log10_prefactor": 13.4}, {"step": "HCN* → HCN(g)", "times": "3", "rev-vdW-DF2": [1.53, 1.53, 0.9, 3.6, 5.5], "r²SCAN+rVV10": [1.79, 1.79, -1.9, 1.4, 3.6], "optB88-vdW": [1.42, 1.42, 2.1, 4.7, 6.4], "RPBE": [0.79, 0.79, 8.8, 10.2, 11.1], "log10_prefactor": 17.1}, {"step": "2 H* → H2*", "times": "7/2", "rev-vdW-DF2": [0.57, 0.59, 7.6, 8.9, 9.8], "r²SCAN+rVV10": [0.62, 0.63, 7.1, 8.5, 9.4], "optB88-vdW": [0.53, 0.57, 8.1, 9.3, 10.1], "RPBE": [0.53, 0.55, 8.1, 9.3, 10.1], "bonds_at_the_saddle": "H–H 1.17 Å", "log10_prefactor": 14.1}, {"step": "H2* → H2(g)", "times": "7/2", "values": "as above"}]}]}, "competing_reactions": {"fastest_steps_of_each_reactant_and_ligand": {"Rh(CH2CHCH2)(CO)2*": [{"step": "Rh(CH2CHCH2)(CO)2* → Rh(CH2CHCH2)(CO)* + CO*", "values": "as above"}, {"step": "Rh(CH2CHCH2)(CO)2* → Rh(CO)2* + CH2CHCH2*", "note": "Its top is the highest of several saddles.", "rev-vdW-DF2": [-0.18, 0.53, 7.6, 8.4, 9.0], "r²SCAN+rVV10": [-0.3, 0.5, 7.9, 8.7, 9.2], "optB88-vdW": [-0.08, 0.61, 6.8, 7.8, 8.4], "RPBE": [0.23, 0.93, 3.4, 4.9, 6.0], "bonds_at_the_saddle": "Rh–C 2.20 Å", "log10_prefactor": 13.1}, {"step": "Rh(CH2CHCH2)(CO)2* → Rh(CH2CHCH)(CO)2* + H*", "rev-vdW-DF2": [-0.18, 0.69, 6.8, 7.7, 8.4], "r²SCAN+rVV10": [-0.32, 0.57, 8.0, 8.7, 9.3], "optB88-vdW": [-0.02, 0.89, 4.6, 5.9, 6.8], "RPBE": [0.27, 1.21, 1.2, 3.1, 4.5], "bonds_at_the_saddle": "C–H 1.56 Å", "log10_prefactor": 13.8}, {"step": "Rh(CH2CHCH2)(CO)2* → Rh(CH2CHCH2)(CO)2(g)", "rev-vdW-DF2": [3.27, 3.27, -15.7, -9.8, -5.7], "r²SCAN+rVV10": [3.78, 3.78, -21.2, -14.3, -9.5], "optB88-vdW": [3.25, 3.25, -15.5, -9.7, -5.5], "RPBE": [1.63, 1.63, 1.7, 4.6, 6.6], "log10_prefactor": 18.9}], "(CH3)2NNH2*": [{"step": "(CH3)2NNH2* → N(CH3)2* + NH2*", "values": "as above"}, {"step": "(CH3)2NNH2* → CH3N(CH2)NH2* + H*", "rev-vdW-DF2": [-0.27, 0.7, 6.5, 7.6, 8.3], "r²SCAN+rVV10": [-0.35, 0.67, 6.8, 7.8, 8.5], "optB88-vdW": [-0.17, 0.81, 5.3, 6.6, 7.5], "RPBE": [-0.1, 0.85, 4.9, 6.2, 7.2], "bonds_at_the_saddle": "C–H 1.45 Å", "log10_prefactor": 13.7}, {"step": "(CH3)2NNH2* → (CH3)2NNH2(g)", "rev-vdW-DF2": [1.7, 1.7, 0.6, 3.6, 5.6], "r²SCAN+rVV10": [1.99, 1.99, -2.4, 1.1, 3.5], "optB88-vdW": [1.72, 1.72, 0.4, 3.4, 5.5], "RPBE": [0.36, 0.36, 13.0, 13.1, 13.1], "log10_prefactor": 18.5}], "CH2CHCH2*": [{"step": "CH2CHCH2* → CH2CHCH* + H*", "values": "as above"}], "CO*": [{"step": "CO* → CO(g)", "values": "as above"}, {"step": "CO* → C* + O*", "rev-vdW-DF2": [0.96, 2.8, -16.9, -11.8, -8.2], "r²SCAN+rVV10": [0.79, 2.83, -17.2, -12.1, -8.4], "optB88-vdW": [1.0, 2.84, -17.4, -12.2, -8.5], "RPBE": [1.24, 3.04, -19.5, -13.9, -10.0], "bonds_at_the_saddle": "C–O 1.86 Å", "log10_prefactor": 12.8}]}, "the_precursor_alone": {"about": "One dose and purge of the precursor on the clean face at 400 °C, in rev-vdW-DF2's simulation.", "gases_given_off_less_taken_up_per_nm2": {"CO(g)": 610, "C2H2(g)": 450, "H2(g)": 310, "Rh(CH2CHCH2)(CO)2(g)": -300, "CH3CHCH2(g)": 0.23}, "left_on_each_nm2": {"CCHC*": 3.6, "C2*": 0.52, "C*": 0.12}, "one_of_its_routes": "Rh(CH2CHCH2)(CO)2(g) → Rh(s) + 3/2 C2H2(g) + 2 CO(g) + H2(g)", "steps": [{"step": "Rh(CH2CHCH2)(CO)2(g) → Rh(CH2CHCH2)(CO)2*", "values": "as above"}, {"step": "Rh(CH2CHCH2)(CO)2* → Rh(CH2CHCH2)(CO)* + CO*", "values": "as above"}, {"step": "Rh(CH2CHCH2)(CO)* → Rh(CH2CHCH2)* + CO*", "values": "as above"}, {"step": "Rh(CH2CHCH2)* → Rh* + CH2CHCH2*", "values": "as above"}, {"step": "CH2CHCH2* → CH2CHCH* + H*", "values": "as above"}, {"step": "CH2CHCH* → CH2CHC* + H*", "values": "as above"}, {"step": "CH2CHC* → CHCHC* + H*", "values": "as above"}, {"step": "CHCHC* → CCHC* + H*", "values": "as above"}, {"step": "CCHC* → CHC* + C*", "rev-vdW-DF2": [-0.02, 1.13, 2.1, 4.2, 5.6], "r²SCAN+rVV10": [-0.18, 1.13, 2.2, 4.2, 5.6], "optB88-vdW": [0.04, 1.13, 2.2, 4.2, 5.6], "RPBE": [0.07, 1.18, 1.6, 3.7, 5.2], "bonds_at_the_saddle": "C–C 2.15 Å", "log10_prefactor": 14.1}, {"step": "CHC* + H* → C2H2*", "values": "as above"}, {"step": "CO* → CO(g)", "times": "2", "values": "as above"}, {"step": "C* + H* → CH*", "rev-vdW-DF2": [-0.28, 0.74, 5.5, 6.9, 7.8], "r²SCAN+rVV10": [-0.17, 0.82, 4.7, 6.2, 7.3], "optB88-vdW": [-0.35, 0.74, 5.5, 6.9, 7.9], "RPBE": [-0.37, 0.73, 5.6, 7.0, 8.0], "bonds_at_the_saddle": "C–H 1.61 Å", "log10_prefactor": 13.4}, {"step": "2 CH* → C2H2*", "times": "1/2", "rev-vdW-DF2": [0.46, 1.14, 0.6, 2.8, 4.3], "r²SCAN+rVV10": [0.57, 1.21, -0.1, 2.1, 3.7], "optB88-vdW": [0.4, 1.13, 0.7, 2.9, 4.4], "RPBE": [0.4, 1.13, 0.8, 2.9, 4.4], "bonds_at_the_saddle": "C–C 2.31 Å", "log10_prefactor": 12.8}, {"step": "C2H2* → C2H2(g)", "times": "3/2", "rev-vdW-DF2": [2.86, 2.86, -13.0, -7.8, -4.2], "r²SCAN+rVV10": [3.15, 3.15, -16.1, -10.4, -6.4], "optB88-vdW": [2.71, 2.71, -11.5, -6.6, -3.1], "RPBE": [2.1, 2.1, -5.0, -1.2, 1.5], "log10_prefactor": 17.3}, {"step": "2 H* → H2*, with no saddle by assumption", "values": "as above"}, {"step": "H2* → H2(g)", "values": "as above"}, {"step": "Rh* → Rh(s)", "values": "as above"}]}, "by_thermodynamics": {"about": "Each reactant's most favourable overall reaction by itself or with the film, whatever its rate, among the calculated solids and this network's gases, by rev-vdW-DF2's free energy at 300 °C.", "Rh(CH2CHCH2)(CO)2": {"reaction": "Rh(CH2CHCH2)(CO)2(g) → Rh(s) + 11/4 C(s) + CO2(g) + 5/4 CH4(g)", "electronic energy, and free energy at 200, 300 and 400 °C with each gas at 1 bar, in eV": {"rev-vdW-DF2": [-2.98, -3.39, -3.47, -3.55], "r²SCAN+rVV10": [-3.1, -3.51, -3.59, -3.67], "optB88-vdW": [-2.92, -3.33, -3.41, -3.49], "RPBE": [-2.18, -2.58, -2.67, -2.74]}, "agreement": "The functionals agree on the sign at 300 °C, where they differ by up to 0.92 eV, or 28% of its mean size."}, "(CH3)2NNH2": {"reaction": "(CH3)2NNH2(g) → N2(g) + 2 CH4(g)", "electronic energy, and free energy at 200, 300 and 400 °C with each gas at 1 bar, in eV": {"rev-vdW-DF2": [-1.71, -3.26, -3.54, -3.81], "r²SCAN+rVV10": [-1.76, -3.32, -3.59, -3.87], "optB88-vdW": [-1.83, -3.38, -3.66, -3.94], "RPBE": [-2.3, -3.86, -4.13, -4.41]}, "agreement": "The functionals agree on the sign at 300 °C, where they differ by up to 0.59 eV, or 16% of its mean size."}}, "decomposition_in_the_gas": {"method": "Single points in Gaussian bases in our DFT code, on PBE0-D3(BJ) structures, for the single steps that a search with the learned potential OrbMol-v2 found likeliest. Saddles have transition-state theory's rates, and bonds that break without one a ceiling, from rejoining at every collision. The rates are for 10 Pa of the vapour in 100 Pa of N2, and are forward ones alone, so less is lost where the products rejoin. Surfaces, chains and routes of several steps aren't counted, and can be far faster. Against 5 measured rates of silanes' and aluminium alkyls' eliminations at high pressure, the rates were off by a mean factor of 18.1 in ωB97M-V, 19.8 in PBE0-D3(BJ) and 86.0 in r²SCAN-D4. As free-energy barriers, in ωB97M-V, 8 differences between them of over 0.2 eV (0.68 on average) were 29% off, and 100% had the right sign. So ωB97M-V missed our pass mark (tenfold, with differences under 50% off and 85% right in sign). No transition metal's rate was checked, nor the slowing at low pressure. These rates aren't in the simulation.", "Rh(CH2CHCH2)(CO)2": {"fastest_at_400_°C": "Rh(CH2CHCH2)(CO)2 → Rh(CH2CHCH2)(CO) + CO", "log10 of a ceiling on the calculated channels' forward rate per second at 200, 300 and 400 °C": {"ωB97M-V": [-1.3, 1.8, 3.7], "PBE0-D3(BJ)": [-3.8, 0.0, 2.5], "r²SCAN-D4": [-5.3, -1.3, 1.5], "ωB97M(2)": [-3.3, 0.4, 2.8], "CCSD(T)": [-2.2, 1.2, 3.3]}}, "(CH3)2NNH2": {"fastest_at_400_°C": "(CH3)2NNH2 → N(CH3)2 + NH2", "log10 of a ceiling on the calculated channels' forward rate per second at 200, 300 and 400 °C": {"ωB97M-V": [-9.6, -4.9, -1.7], "PBE0-D3(BJ)": [-8.5, -4.0, -1.1], "r²SCAN-D4": [-6.3, -2.5, 0.1], "ωB97M(2)": [-10.2, -5.3, -2.0], "CCSD(T)": [-9.4, -4.7, -1.6]}}}}, "simulated_growth": {"about": "Simulated every 25 °C. Growth is the metal's atoms a nm² in the last cycle, and counts from 0.15. It's unlimited, as in chemical vapour deposition, if it's over 30 or if a dose of the precursor by itself still deposits over a quarter as much after 200 to 1,900 s of it, on the shared steps, which lack any traps or routes that this cycle's add. That deposit may then still be changing, by tenfold or more. What one reactant deposits otherwise is named at about that share, and etching is a net loss of the metal. Such rates assume an endless supply of gas. Self-limited growth needn't be saturated, since the cycle may clear the residues that stop a reactant by itself. A window is where growth is self-limited, the metal's share of the deposit is within 9 at.% of the film's, the precursor doesn't go on depositing with its residues, and no foreign solid is named. One is named only if it's favoured at the end of every dose (in unlimited growth, of the precursor's), among the elements and the incomplete set of compounds, nearly all binary, that were calculated. The face also has to hold over one atom a nm² of each of its foreign elements, even if only in whole ligands, so a solid may be favoured within a window too. Of several, the one that gains most for each of its atoms is named, though another may be more stable. Where the cycles swing, and no solid passes that test in all of them, one that passes it in over half of them is named. All four functionals put every checked deposition from a halide, a carbonyl or RuO4 too far uphill, by about half of its enthalpy's mean size, so a lack of growth, or etching, may be false even where they agree.", "doubt": "The precursor's carbon has no sink in the model's main runs, so any that stays shuts the face, and limits the growth by assumption. A lack of deposition by the precursor alone, or a window's upper end, is therefore no sign that it's stable. In the other limit, if its carbon can also become graphite with no barrier, which may be too easy, the precursor alone first goes on depositing at 200 °C in rev-vdW-DF2. Only bare C atoms and chains become graphite, so any other fragments can jam the face, and delay that by over 100 K. At 200 °C in rev-vdW-DF2 the cycles don't settle, but swing, and their mean is given. Such swings need the model's uniform layer, and may not be real.", "rev-vdW-DF2": {"outcomes": {"50 to 175 °C": "no growth of Rh, with solid C favoured", "250 to 650 °C": "unlimited growth, with solid C favoured"}, "°C": [100, 150, 200, 250, 300, 350, 400], "Rh in a cycle": [0, 0.0073, 0.34, 3.1, 15, 80, 300], "Rh from the precursor alone, with no sink for its carbon": [0, 0, 0.053, 1.2, 13, 77, 300], "Rh from the precursor alone, if its residues can form solids, and its carbon graphite, with no barrier": [0, 0, 4.1, 6.1, 40, 430, 3400], "where_the_layer_swings_from_cycle_to_cycle_so_that_the_last_ones'_mean_is_given": "200 °C", "C left in broken ligands by its first dose": [7.2, 12, 12, 12, 12, 12, 12], "at_175_°C_where_the_cycles_give_no_growth": {"left_on_each_nm2": {"N*": 5.7, "CCHC*": 4.0}, "most_limiting_step": "None was confirmed. Making C2H2* → C2H2(g) ten times faster both ways raises the growth a few cycles later from 0.022 to 0.039, the most of 20 tried that pile up no residue, but that gain fades. Over the last 20 of 200 more cycles the mean growth is 0.032 with that haste, and 0.022 without. No other step was followed so long."}}, "r²SCAN+rVV10": {"outcomes": {"50 to 200 °C": "no growth of Rh, with solid C favoured", "225 to 650 °C": "unlimited growth, with solid C favoured"}, "°C": [100, 150, 200, 250, 300, 350, 400], "Rh in a cycle": [0, 0, 0.079, 0.55, 8.1, 49, 220], "Rh from the precursor alone, with no sink for its carbon": [0.009, 0, 0.043, 0.53, 6.2, 46, 220], "Rh from the precursor alone, if its residues can form solids, and its carbon graphite, with no barrier": [0.009, 0, 0.085, 5.0, 18, 170, 1400], "where_the_layer_swings_from_cycle_to_cycle_so_that_the_last_ones'_mean_is_given": "275 °C", "C left in broken ligands by its first dose": [7.1, 7.9, 12, 12, 12, 12, 12], "at_200_°C_where_the_cycles_give_no_growth": {"left_on_each_nm2": {"CCHC*": 4.0, "N*": 4.0, "CH3C*": 0.12}, "most_limiting_step": "C2H2* → C2H2(g), in the dose and purge of (CH3)2NNH2. Its barrier on the bare face is 3.15 eV. Made ten times faster both ways, it raises the growth a few cycles later from 0.077 to 0.13, the most of 14 tried that pile up no residue. Over the last 20 of 200 more cycles the mean growth is 0.12 with that haste, and 0.075 without."}}, "optB88-vdW": {"°C": [100, 150, 200, 250, 300, 350, 400], "Rh in a cycle": [0, 0.029, 0.87, 6.8, 72, 610, 3100], "Rh from the precursor alone, with no sink for its carbon": [0, 0.0088, 0.18, 4.6, 69, 610, 3100], "Rh from the precursor alone, if its residues can form solids, and its carbon graphite, with no barrier": [0, 0.0099, 4.2, 9.3, 90, 940, 6900], "C left in broken ligands by its first dose": [7.5, 12, 12, 12, 12, 12, 12], "at_150_°C_where_the_cycles_give_no_growth": {"left_on_each_nm2": {"N*": 7.2, "CCHC*": 3.8, "CH3C*": 0.19, "CHCHC*": 0.06}, "most_limiting_step": "CH* + N* → HCN*, in the dose and purge of (CH3)2NNH2. Its barrier on the bare face is 1.60 eV. Made ten times faster both ways, it raises the growth a few cycles later from 0.029 to 0.25, the most of 19 tried that pile up no residue. Over the last 20 of 200 more cycles the mean growth is 0.25 with that haste, and 0.03 without."}}, "RPBE": {"outcomes": {"50 to 175 °C": "no growth of Rh, with solid C favoured", "200 to 650 °C": "unlimited growth, with solid C favoured"}, "°C": [100, 150, 200, 250, 300, 350, 400], "Rh in a cycle": [0, 0.025, 0.59, 9.3, 65, 180, 360], "Rh from the precursor alone, with no sink for its carbon": [0, 0.015, 0.54, 9.2, 64, 180, 360], "Rh from the precursor alone, if its residues can form solids, and its carbon graphite, with no barrier": [0, 0.043, 4.3, 22, 390, 9000, 140000], "C left in broken ligands by its first dose": [8.1, 10, 10, 9.8, 8.8, 7.5, 6.5], "at_175_°C_where_the_cycles_give_no_growth": {"left_on_each_nm2": {"CCHC*": 3.6}, "most_limiting_step": "CCHC* → CHC* + C*, in the dose and purge of Rh(CH2CHCH2)(CO)2. Its barrier on the bare face is 1.18 eV. Made ten times faster both ways, it raises the growth a few cycles later from 0.12 to 0.41, the most of 16 tried that pile up no residue. Over the last 20 of 200 more cycles the mean growth is 0.41 with that haste, and 0.12 without."}}, "rev-vdW-DF2, if every adsorbate crowds every other": {"50 to 175 °C": "no growth of Rh, with solid C favoured", "200 to 650 °C": "unlimited growth, with solid C favoured"}}, "one_simulated_cycle": {"about": "Cycle 6 of rev-vdW-DF2's simulation at 225 °C, on each nm². Only the largest amounts are given.", "doses": [{"dose": "Rh(CH2CHCH2)(CO)2", "gases_given_off_less_taken_up": {"CO(g)": 3.5, "H2(g)": 2.8, "Rh(CH2CHCH2)(CO)2(g)": -1.8, "C2H2(g)": 1.3, "HCN(g)": 0.013, "CH3CHCH2(g)": 0.0078}, "left_after_its_purge": {"N*": 4.7, "CCHC*": 4.0}}, {"dose": "(CH3)2NNH2", "gases_given_off_less_taken_up": {"H2(g)": 400, "HCN(g)": 270, "(CH3)2NNH2(g)": -140, "CH3NCH2(g)": 4.8, "NH3(g)": 2.1, "N2(g)": 0.023, "C2H2(g)": 0.0059}, "left_after_its_purge": {"N*": 4.7, "CCHC*": 2.5, "C*": 0.88, "CH*": 0.82}}]}, "simulated_window_up_to_400_°C": {"rev-vdW-DF2": "none", "r²SCAN+rVV10": "none", "optB88-vdW": "none", "RPBE": "none", "agreement": "No functional has one.", "rev-vdW-DF2, if every adsorbate crowds every other": "none", "self-limited growth, without the window's other conditions": {"rev-vdW-DF2": "200 to 225 °C", "r²SCAN+rVV10": "none", "optB88-vdW": "175 to 200 °C", "RPBE": "none"}}}